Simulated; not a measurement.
{"step": "CCHCHCHC* → CCHCHCC* + H*", "covered_by": "Al*, 12 in the cell, or 13.2 a nm²", "face": "CoAl(110)", "about": "Part of a network of reactions for the thermal atomic layer deposition of CoAl on itself. The slab was cut from the crystal at rev-vdW-DF2's lattice (a = 2.839 Å), and is 6.2 Å thick, with its lowest 50% of atoms held and Al and Co outermost. It's the face that NiAl and RhAl have lowest in rev-vdW-DF2, and its surface energy is 5% above that of CoAl's own lowest, (210), at the middle of the film's range of chemical potentials. In rev-vdW-DF2's tests of this slab with Cl, CO and an adatom, a finer k-mesh than the energies' moved an energy of adsorption by up to 0.02 eV (0.8%), a wider cell (where the site was the same) by 0.006 eV (0.3%), and more held layers by 0.04 eV (1.9%), where the percentages are of those energies' mean size. The clean slab has no moment in rev-vdW-DF2, but r²SCAN+rVV10 has a magnetic state that is 41 meV an atom lower, which isn't used.", "method": "Plane-wave PAW DFT in our DFT code. rev-vdW-DF2 made the structures and vibrations, from starts that learned potentials proposed, and r²SCAN+rVV10, optB88-vdW and RPBE are single points on those structures. optB88-vdW is close kin to rev-vdW-DF2, so their agreement shows little. RPBE has no dispersion, so it binds large fragments too weakly, to the slab and to each other. A star marks what is adsorbed. Energies are electronic, with no zero-point energy unless they say so. PET-MAD ran with D3 dispersion. The slab is Al32Co32, with its lowest 32 atoms held, in a cell of 0.91 nm² by 25 Å, with a dipole correction. Its k-mesh is 2×2 shifted for structures and 3×3 shifted for energies, which are extrapolated from a Gaussian smearing of 0.2 eV. Each energy had a search for lower electronic states. rev-vdW-DF2's also tested for a magnet, and the other methods have spin only where it found one. In a bond or a structure the slab's atoms are marked (s) and the layer's (l), and z is from the slab's highest atom under the layer alone. Atoms count as bonded within 1.22 times the sum of their covalent radii plus 0.1 Å, and hollows of different stacking aren't told apart. Wavenumbers are with the slab held still, so by the reduced mass the stretch of a bond to one of its atoms is too low, by up to about half where that atom is much the lighter. The layer is held still too, so the stretch of a heavy atom's bond to one of its light atoms can be several times too low. The layer serves as the surface. Its atoms stay near their places in the lowest arrangement found in which all touch the slab, and none of the slab's moves by over about 1.8 Å. Each energy is taken against that layer alone. Whatever the equation names is added to the whole layer. Whether such a layer would form, or last at a process's temperature, isn't tested here. Each reactant and product is at its lowest found, in a cell of its own with the whole layer.", "the_layer_alone_in_rev-vdW-DF2": {"copies_by_their_bonds": {"Al to 2 Al and 2 Co": 4, "Al to 1 Al and 2 Co": 4, "Al to 2 Al and 1 Co": 2, "Al to 2 Al": 2}, "contacts_of_bonding_length_between_copies": {"Al–Al": 30}}, "search": "The learned potential PET-MAD began 18 scans and 40 guesses with the bonds half made, and refined the lowest. DFT tried 3 of its lowest paths, and a lower one may exist. Moves between sites are taken to be faster than the step.", "known_errors": ["Against 15 barriers of small molecules on Ru, Rh, Ir and NiAl, derived from measurements (three are those of functionals that match molecular beams, one of them RPBE), the mean absolute error was 0.41 eV (46% of the mean size) in rev-vdW-DF2, 0.50 (55%) in r²SCAN+rVV10, 0.35 (39%) in optB88-vdW and 0.16 (18%) in RPBE. On average rev-vdW-DF2 put the 7 from the gas 0.56 eV (77%) too low, the 5 splittings on the surface 0.29 eV (31%) too low and the 3 recombinations 0.28 eV (22%) too high. In rev-vdW-DF2, 29 differences between them of over 0.2 eV (0.87 on average) were 58% off, and 86% had the right sign. So rev-vdW-DF2 missed our pass mark (0.2 eV and 25%, with differences under 50% off and 85% right in sign). RPBE met it. Trends between faces are barely tested. No measured case had a halogen, a precursor or a large ligand, or was on Mo or a silicide.", "That check is of clean faces. Among spectators only two values were checked, water's binding among O on Ru and CO's barrier to burning among O on Rh (with 0.44 of a layer, against the measured 0.5), and the mean absolute error was 0.18 eV (20% of the mean size) in rev-vdW-DF2, 0.33 (37%) in r²SCAN+rVV10, 0.18 (21%) in optB88-vdW and 0.27 (30%) in RPBE. These are too few for a pass.", "A lower arrangement may exist. A fragment that is no step's reactant has seldom had such a start.", "Of 161 random states and tops on covered faces, a search twice as long from another seed found one lower by over 0.1 eV for 29 (18%), by 1.12 eV at most, and only a higher one for 25. It found one for 1 of the 2 that had none.", "In 14 random cases with no spin in the narrower cells, VASP's r²SCAN+rVV10 gave the saddles' heights over their two ends within 0.008 eV of this program's on average (1.0% of their mean size), and 0.04 eV at worst."], "outcome": "The top is a saddle that was converged on DFT's forces, with a negative curvature along its mode. DFT relaxations from its two sides gave the structures before and after it. Those could stop at 0.05 eV/Å, so either may be a shelf and no true minimum.", "top_above_the_reactants_eV": {"covered": {"rev-vdW-DF2": 1.38, "r²SCAN+rVV10": 1.41, "optB88-vdW": 1.38, "RPBE": 1.57, "range": "0.19 eV, 13% of their mean size (0.03 eV without RPBE)"}, "clean": {"rev-vdW-DF2": 1.83, "r²SCAN+rVV10": 1.78, "optB88-vdW": 1.93, "RPBE": 2.08}}, "top_above_the_products_eV": {"covered": {"rev-vdW-DF2": 1.02, "r²SCAN+rVV10": 1.16, "optB88-vdW": 1.07, "RPBE": 1.12, "range": "0.14 eV, 13% of their mean size (0.14 eV without RPBE)"}, "clean": {"rev-vdW-DF2": 1.47, "r²SCAN+rVV10": 1.53, "optB88-vdW": 1.49, "RPBE": 1.52}}, "reaction_energy_eV": {"covered": {"rev-vdW-DF2": 0.36, "r²SCAN+rVV10": 0.25, "optB88-vdW": 0.31, "RPBE": 0.45, "range": "0.20 eV, 58% of their mean size (0.11 eV without RPBE)", "signs": "agree"}, "clean": {"rev-vdW-DF2": 0.36, "r²SCAN+rVV10": 0.25, "optB88-vdW": 0.44, "RPBE": 0.56}}, "rise_of_the_top_from_the_clean_face_eV": {"rev-vdW-DF2": 0.79, "r²SCAN+rVV10": 1.1, "optB88-vdW": 0.43, "RPBE": 0.74, "range": "0.67 eV, 88% of their mean size (0.67 eV without RPBE)", "signs": "agree"}, "rates": {"about": "By transition-state theory, at kT/h over the highest in free energy of the top and the two sides, with no tunnelling, diffusion or count of equivalent paths. Where two fragments meet, a constant is per site, and is to be multiplied by both coverages. The adsorbate's atoms vibrate harmonically on a rigid slab, with imaginary modes and those under 50 cm⁻¹ raised to that, which understates the entropy of what is loosely bound. They leave out the layer's own vibrations and the entropy of its arrangements.", "°C": [200, 300, 400], "forward": {"rev-vdW-DF2_zero_point_change_to_the_top_eV": -0.2, "rev-vdW-DF2_prefactor_over_the_top_at_300_°C_per_s": "9.2e+12", "log10_rate_constant_per_s": {"rev-vdW-DF2": [0.3, 2.5, 4.2], "r²SCAN+rVV10": [-0.1, 2.3, 3.9], "optB88-vdW": [0.2, 2.5, 4.2], "RPBE": [-1.8, 0.9, 2.7], "range": [2.1, 1.6, 1.5], "range_without_RPBE": [0.4, 0.2, 0.3]}}, "backward": {"rev-vdW-DF2_zero_point_change_to_the_top_eV": -0.04, "rev-vdW-DF2_prefactor_over_the_top_at_300_°C_per_s": "3.8e+12", "log10_rate_constant_per_s": {"rev-vdW-DF2": [2.1, 3.9, 5.2], "r²SCAN+rVV10": [0.6, 2.7, 4.2], "optB88-vdW": [1.6, 3.5, 4.9], "RPBE": [1.0, 3.1, 4.5], "range": [1.5, 1.2, 1.0], "range_without_RPBE": [1.5, 1.2, 1.0]}}}, "in_rev-vdW-DF2": {"apart": {"CCHCHCHC*": "C to 3 Al (×2)", "CCHCHCC*": "C to 2 Al; C to 1 Al; C to 3 Al", "H*": "H to 2 Al"}, "along_the_path": {"before": {"eV_against_the_top_on_the_structures_mesh": -1.19, "parting_C2–H3_Å": 1.1, "bonded": "C to 3 Al (×2)"}, "top": {"eV_against_the_top_on_the_structures_mesh": 0.0, "parting_C2–H3_Å": 1.55, "bonded": "C to 2 Al; C to 1 Al; H to 1 Al; C to 3 Al"}, "after": {"eV_against_the_top_on_the_structures_mesh": -0.44, "parting_C2–H3_Å": 2.7, "bonded": "C to 2 Al; C to 1 Al; H to 1 Al; C to 3 Al"}}, "at_the_top": {"bonds_to_the_slab_Å": {"C1–Al(l)": [2.0, 2.04], "C2–Al(l)": [2.32], "H3–Al(l)": [1.7], "C8–Al(l)": [1.99, 2.01, 2.01]}, "own_bonds_Å": {"C1–C2": 1.34, "C2–C4": 1.44, "C4–H5": 1.09, "C4–C6": 1.39, "C6–H7": 1.1, "C6–C8": 1.44}, "bader_charge_e": -3.86, "bader_charges_e": {"C1": -1.16, "C2": -0.42, "H3": -0.46, "C4": -0.01, "H5": 0.04, "C6": 0.01, "H7": 0.03, "C8": -1.9}, "work_function_eV": {"the_layer_alone": 4.51, "with_it": 4.17}, "wavenumbers_cm-1": "774i 129 193 221 275 318 379 424 473 513 573 711 723 789 897 942 1093 1153 1303 1346 1404 1516 2998 3047", "structure_Å": "C1 0.00 0.00 2.98; C2 1.13 -0.53 3.47; H3 1.08 -2.07 3.26; C4 2.06 -0.51 4.56; H5 1.68 -0.19 5.54; C6 3.35 -1.00 4.44; H7 3.94 -1.10 5.36; C8 3.91 -1.34 3.16; Al(l) -1.67 -0.59 1.99; Al(l) -0.20 1.68 1.91; Al(l) 2.73 -0.52 1.79; Al(l) 1.28 -2.89 1.78; Al(l) 4.12 -3.18 2.36; Al(l) 5.49 -0.44 2.30"}}, "doubts": ["Some of these results are doubtful; see the notes after them."], "notes_on_the_results": {"doubts": ["CCHCHCHC* on the clean face has a moment, but r²SCAN+rVV10 would make the whole slab a magnet. So that method ran without spin, and its energy includes rev-vdW-DF2's change with spin, of -0.00 eV.", "H* moves distant atoms of the slab or the layer by up to 0.43 Å, so its energy may include a change of the face itself.", "The top moves an atom of the slab or the layer by 0.89 Å, so it doesn't simply lie on the face as that was cut."]}, "run_times": ["a search for a fragment's layers with the learned potential PET-MAD (84 atoms): 1,540 s on 16 vCPUs (AMD EPYC).", "anneals by molecular dynamics, and relaxations with a learned potential, and not DFT (76 atoms): 123 s on one shared H100.", "relaxations with a learned potential, and not DFT (76 atoms): 1 s on one shared H100.", "rev-vdW-DF2 relaxation of a slab in our DFT code, 5 runs (76 atoms): 28 to 67 s each on 16 vCPUs (AMD EPYC).", "rev-vdW-DF2 single point on a slab in our DFT code, with a search for lower electronic states, 4 runs (76 to 84 atoms): 16 to 396 s each on 16 vCPUs (AMD EPYC).", "a search for a fragment's poses with the learned potential PET-MAD (84 atoms): 801 s on 16 vCPUs (Intel Xeon).", "a search for a step's saddles with the learned potential PET-MAD (84 atoms): 1,588 s on 16 vCPUs (AMD EPYC).", "rev-vdW-DF2 search for a saddle and its ends in our DFT code, with the learned potential PET-MAD choosing the steps (84 atoms): 498 s on 16 vCPUs (AMD EPYC).", "r²SCAN+rVV10 single point on a slab in our DFT code, with a search for lower electronic states, 2 runs (76 to 84 atoms): 186 to 220 s each on 16 vCPUs (AMD EPYC, Intel Xeon).", "optB88-vdW single point on a slab in our DFT code, with a search for lower electronic states, 2 runs (76 to 84 atoms): 23 to 36 s each on 16 vCPUs (AMD EPYC).", "RPBE single point on a slab in our DFT code, with a search for lower electronic states, 2 runs (76 to 84 atoms): 24 to 25 s each on 16 vCPUs (AMD EPYC).", "rev-vdW-DF2 force constants of an adsorbate by finite differences in our DFT code, 2 runs (84 atoms): 362 to 510 s each on 16 vCPUs (AMD EPYC)."]}